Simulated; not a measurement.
{"formula": "AgPt2F11", "space_group": "I4/mcm", "property": "plasma frequency and Fermi velocity", "method": {"name": "r²SCAN", "program": "The DFT code and BoltzTraP2 26.3.1", "known_error": "In our tests on 28 metals, its plasma frequencies missed the measured ones by 13% in the median and were mostly too high, most of all in the magnets Fe and FeSn, at 1.7 and 2.6 times the measured."}, "notes": ["BoltzTraP2 interpolated the bands from 621 irreducible k-points. The sums over the Fermi surface are at 300 K, without spin–orbit coupling. The plasma frequency is Drude's, unscreened. All electrons are taken to have one mean free path λ, which isn't calculated. Correlations that make electrons heavier are left out.", "These are the figures of the magnetic order that is given, and can change much with that order.", "The remaining notes are on the crystal's structure and ground state.", "Without a U, r²SCAN can turn an insulating oxide or halide with moments into a metal.", "The magnetic orders were compared without spin–orbit coupling, which is strong on Pt, and can change which is lowest.", "r²SCAN can give a metal moments that are too large, or that the real one lacks, and can choose the wrong order."], "structure": {"cell": {"a": 8.946, "c": 10.196}, "sites": [["Ag", "4a", 0, 0, 0.25], ["Pt", "8h", 0.1603, 0.6603, 0], ["F", "4d", 0, 0.5, 0], ["F", "8h", 0.3069, 0.8069, 0], ["F", "32m", 0.0566, 0.232, 0.3678]], "relaxed_in": "r²SCAN", "starting_structure": "a calculated one from the Alexandria database"}, "values": {"plasma_frequency_eV": 0.43, "rms_fermi_velocity_1e5_m_per_s": 0.44, "resistivity_times_mean_free_path_1e-16_ohm_m2": 126, "lowest_plasma_frequency_eV": 0.4, "highest_plasma_frequency_eV": 0.49, "resistivity_times_mean_free_path_along_best_axis_1e-16_ohm_m2": 105, "resistivity_times_mean_free_path_along_worst_axis_1e-16_ohm_m2": 140, "spin_polarisation_of_current_percent": -100}, "ground_state": {"method": "r²SCAN", "program": "dft", "energy_above_hull_meV_per_atom": 59, "magnetic_order": "ferromagnetic"}, "notes_on_the_results": {"notes": ["The plasma frequency is 0.40 eV in the ab plane and 0.49 along c, with a root mean square of 0.43.", "The resistivity times λ is 140 × 10⁻¹⁶ Ω m² in the ab plane and 105 along c, with a harmonic mean of 126.", "The mean plasma frequency is 0.00 eV for the majority spin and 0.43 eV for the minority spin, which add in squares. In these sums the two spins have 0.00 and 0.54 states per eV and atom. With one relaxation time, the current's spin polarisation is 100%, in favour of the minority spin.", "The remaining notes are on the crystal's structure and ground state.", "The crystal's relaxation began in space group Ibam with 28 atoms in the primitive cell, and ended within 0.03 Å of the higher symmetry of space group I4/mcm.", "The ground state's Fermi level lies about 0.2 eV below a gap of about 1.7 eV, with 4 holes between them for every 28 atoms.", "Spin–orbit coupling takes the ground state's largest spin moment from 0.32 to 0.20 μB."]}, "run_times": {"this_property": ["r²SCAN single point with band energies, 8 runs (28 atoms, 6×6×6 k-mesh, spin-polarised): from 41 s (bands at 38 k-points) to 98 s (bands at 320 k-points) on 16 vCPUs (AMD EPYC), summing to 10 min.", "BoltzTraP2, band interpolation and Boltzmann transport, 4 runs (28 atoms, 20 bands): from 4 s (244 irreducible k-points) to 6 s (621 irreducible k-points) on 4 vCPUs (AMD EPYC), summing to 20 s.", "Together these used 2.7 vCPU-hours."]}}